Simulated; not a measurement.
{"formula": "Co2As2O7", "space_group": "C2/m", "property": "magnetic ground state among collinear orders", "method": {"name": "r²SCAN+U (U = 2.3 eV on Co)", "program": "dft", "known_error": "On oxides and halides with a U in our tests, it told rightly whether a magnet has a net moment or is an antiferromagnet in 158 of 184, missed measured ordered moments by 0.3 μB on average, and gave an order to 10 of 11 that really have none. Its competing phases and elements may have used one too. Put on one zero, their energies agreed within 0.13 meV per atom in nine of ten, but about one magnetic run in fifty ended in another state."}, "notes": ["The moments are spins alone, and a site's is that within a sphere whose radius is about 0.4 of its atom's shortest bond.", "A real form can lie above another if it is made at high pressure or temperature. DFT can also misrank two forms, as r²SCAN puts rutile above anatase, and hcp Co above bcc.", "In our tests on oxides, the gap in r²SCAN with a U missed measured ones by 0.5 eV on average, and was about as often too wide as too narrow."], "caution": "Some of these results are doubtful; see the notes after them.", "values": {"magnetic_order": "antiferromagnetic", "kind_of_order_is_decided_in_this_method": true, "net_moment_μB_per_formula_unit": 0.0, "site_moments_μB": {"Co": [2.63, -2.63]}, "list_of_orders": [{"order": "the ground state's order (spins opposed in all of the Co–Co pairs at 3.27 Å, all at 3.45 Å and all at 4.79 Å)", "energy_meV_per_magnetic_atom": -9.8}, {"order": "spins opposed in all of the Co–Co pairs at 3.27 Å, all at 3.45 Å and none at 4.79 Å", "energy_meV_per_magnetic_atom": -8.1}, {"order": "spins opposed in none of the Co–Co pairs at 3.27 Å, all at 3.45 Å and none at 4.79 Å", "energy_meV_per_magnetic_atom": -7.4}, {"order": "spins opposed in none of the Co–Co pairs at 3.27 Å, all at 3.45 Å and all at 4.79 Å", "energy_meV_per_magnetic_atom": -6.5}, {"order": "parallel spins", "energy_meV_per_magnetic_atom": 0}]}, "structure": {"cell": {"a": 6.603, "b": 8.509, "c": 4.791, "beta": 102.37}, "sites": [["Co", "4g", 0, 0.3079, 0], ["As", "4i", 0.235, 0, 0.4045], ["O", "2c", 0, 0, 0.5], ["O", "4i", 0.399, 0, 0.726], ["O", "8j", 0.2371, 0.1649, 0.2132]], "relaxed_in": "r²SCAN+U (U = 2.3 eV on Co)", "starting_structure": "a calculated one from the Materials Project"}, "ground_state": {"method": "r²SCAN+U", "program": "dft", "energy_above_hull_meV_per_atom": 22}, "notes_on_the_results": {"notes": ["By their coarse meshes of k-points, the list's energies can be several meV off.", "Another structure of this formula, a measured one (COD 2104872) in space group P-1, lies 8 meV per atom below the crystal.", "Spins are opposed in all of the Co–Co pairs at 3.27 Å and in all at 3.45 Å.", "This is the lowest state found from 13 collinear starts. The list's distances and energies, per Co, are from rougher runs with fewer k-points, on the structure relaxed from parallel spins. With the full k-points, and relaxed only where that promised a gain, this state lies 9.8 meV per Co below parallel spins. Relaxing this order promised next to no gain, so its structure is the one to which the parallel start relaxed. The list leaves out further states, from −5.8 up.", "The electrons with a U may settle in several states, and this is the lowest that a search found in this cell."]}}